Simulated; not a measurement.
{"material": "amorphous SiO₂", "defect": "Zn in place of Si", "method": "These results are calculated by density functional theory, in the hybrid HSE06 unless a key names another functional. The film is modelled by 6 periodic cells, with no surface, which were chosen from 12 for a low energy, a wide gap and few dangling bonds. First the learned potential PET-MAD-S 1.6 quenched them from the melt at about 80 K/ps, with springs to keep hot anions from pairing. r²SCAN then aged each by keeping whichever of over 100 local disturbances lowered it, and r²SCAN+rVV10 relaxed it to zero stress. Plain r²SCAN then relaxed its atoms once more. Each site is a random Si atom of a cell. The film only relaxes about the defect, and isn't melted or annealed with it, so an impurity that was there during growth may be bonded otherwise. Our plane-wave PAW DFT code relaxed each charge at fixed volume and spin, first in r²SCAN (500 eV) from distorted starts and from the neighbouring charges' structures, and then in HSE06 (450 eV) from the best of those, at the k-point (¼, ¼, ¼), with Γ too for the band edges. Spin–orbit coupling and zero-point motion are left out. Charged cells have Kumagai and Oba's correction, and vertical levels that of Gake et al., both in our own code, with the film's dielectric constants from perturbation theory in r²SCAN, at Γ in one to three of its cells.", "known_error": "In our tests, mostly on vacancies, H and main-group guests in oxides and nitrides, a site's thermodynamic level in HSE06 moved by 0.05 eV in VASP at the same structures (root mean square), by 0.2 in a cell four times as large, and by 0.2 with 60% more starts, which moved a mean of six sites by 0.1. Most hardly moved, and a few by 1 eV or more. Those starts moved HSE06's vertical levels by 0.4 eV, and formation energies in both HSE06 and r²SCAN by 0.2, apart from two sites in Si₃N₄. Where we compared them, HSE06's gaps of such cells lay from about 1.5 eV under measured ones (SiO₂ and AlN) to about 1 over (Nb₂O₅), so whether a level near an edge is in a real film's gap isn't settled.", "check_against_measurements": "In HSE06, eleven vertical levels in amorphous oxides were 0.9 eV from measured absorption, photoemission and detrapping energies (root mean square), which misses our bar of 0.6, though an absorption also has the attraction that these leave out. The error in a change was 1.2 eV, against 2.1 for predicting none. HSE06's thermodynamic levels in two silicate glasses failed against redox potentials in melts: under 80% of pairs were in order, and changes were worse than predicting none. A melt compensates each charge and these cells don't, and the errors follow the defect's charge, by about 1 eV for each unit.", "warnings": ["Some of these results are doubtful; see the notes after them."], "definitions": "A level is the Fermi level at which two relaxed charges are equal in energy, whatever barrier lies between them. A vertical level keeps the atoms of its first charge, and has no attraction between electron and hole. Each method's edges are its own highest filled and lowest empty levels of the same cell with nothing added. They can be tail states, and they and the film's own traps can lie on the miscoordinated atoms that a fast quench leaves. U is the level at which a charge gains an electron less that at which it loses one. It is given only at sites where every carrier is on or beside the defect, and the spin on the Zn changes in both steps with no bond between anions made or broken, so its mean needn't be the difference of the mean levels. A carrier counts as spread if under about half of it lies in a sphere of 15 atoms' volume. So small a cell can't hold a shallow, hydrogen-like state. A state with no unpaired electron is spin-restricted. Each method has its own state of each charge, which is the lowest that it found, except that one with a spread carrier has to be 0.7 eV lower to count, and one with a carrier trapped elsewhere 0.5 eV. Charges that weren't tried can be lower, as the film itself can trap further carriers. A bond is any contact within 0.45 Å of the covalent radii's sum that no third atom bridges at over 80°. Formation energies have the Fermi level at the method's own valence edge, and exchange atoms with hcp Zn and Si. They leave out what the glass itself gained, where undoing the defect shows a gain. If the Zn held all the change, its formal valence would be the charge plus 4. An atom's spin or share is that in its Voronoi cell.", "charges_tried": ["0", "−1", "−2"], "site": "2 of 6", "place_angstrom": [4.92, 5.55, 3.63], "bonds_of_the_Si_that_was_there_in_r2scan": "O at 1.61, O at 1.61, O at 1.61, O at 1.63 Å", "the_host_cells_atoms_by_number_of_bonds_in_r2scan": {"O": {"2": 72}, "Si": {"4": 36}}, "structure_before_relaxing_made_from_the_r2scan_host": {"lattice_angstrom": [[11.727, 0.015, -0.007], [0.015, 11.403, 0.171], [-0.007, 0.171, 11.573]], "positions_angstrom": {"O1": [3.82, 2.45, 1.67], "O2": [4.86, 1.62, 11.24], "O3": [5.85, 9.45, 1.54], "O4": [7.17, 10.68, 3.38], "O5": [0.85, 3.22, 7.81], "O6": [8.36, 8.76, 2.03], "O7": [6.43, 3.31, 5.99], "O8": [9.11, 4.17, 11.43], "O9": [11.18, 3.27, 10.03], "O10": [3.22, 9.47, 1.35], "O11": [8.32, 3.77, 4.19], "O12": [1.16, 5.36, 11.24], "O13": [7.91, 1.78, 7.53], "O14": [8.79, 6.46, 0.84], "O15": [11.63, 5.28, 2.88], "O16": [5.78, 6.83, 11.23], "O17": [3.09, 5.37, 9.44], "O18": [7.32, 2.04, 10.7], "O19": [3.64, 5.29, 0.4], "O20": [8.17, 5.28, 6.36], "O21": [9.35, 11.15, 6.89], "O22": [2.46, 0.52, 0.26], "O23": [4.16, 6.84, 4.23], "O24": [1.59, 3.27, 2.78], "O25": [9.71, 1.6, 11.51], "O26": [4.35, 0.02, 2.32], "O27": [10.11, 4.2, 7.78], "O28": [1.82, 3.36, 5.32], "O29": [9.74, 2.1, 5.67], "O30": [3.39, 2.97, 7.4], "O31": [10.5, 1.63, 8.13], "O32": [2.71, 7.66, 7.98], "O33": [7.91, 6.12, 9.99], "O34": [2.26, 5.29, 6.94], "O35": [10.15, 9.5, 11.03], "O36": [11.37, 3.28, 1.02], "O37": [10.45, 6.17, 10.46], "O38": [9.48, 6.71, 3.33], "O39": [6.07, 1.78, 3.05], "O40": [0.41, 8.67, 6.94], "O41": [2.91, 10.07, 10.35], "O42": [8.49, 11.21, 10.05], "O43": [2.39, 10.21, 7.74], "O44": [5.48, 5.63, 2.1], "O45": [10.49, 5.0, 5.21], "O46": [3.56, 0.79, 8.89], "O47": [9.61, 8.83, 5.98], "O48": [8.69, 1.38, 3.32], "O49": [3.83, 4.37, 3.79], "O50": [10.86, 8.05, 1.54], "O51": [5.88, 4.16, 11.47], "O52": [2.65, 8.63, 5.55], "O53": [0.72, 6.24, 8.84], "O54": [0.58, 7.9, 10.9], "O55": [0.8, 9.96, 0.5], "O56": [4.88, 9.89, 8.46], "O57": [7.2, 9.56, 7.13], "O58": [11.51, 7.32, 4.8], "O59": [6.25, 5.4, 4.52], "O60": [7.83, 11.16, 0.94], "O61": [7.63, 8.71, 10.56], "O62": [7.03, 0.81, 5.27], "O63": [10.34, 6.71, 7.13], "O64": [10.8, 2.86, 3.47], "O65": [5.33, 1.24, 7.14], "O66": [3.54, 1.84, 4.09], "O67": [5.32, 2.93, 9.14], "O68": [4.46, 9.29, 3.81], "O69": [5.12, 8.33, 6.26], "O70": [9.31, 9.15, 8.58], "O71": [6.15, 7.63, 8.66], "O72": [2.7, 3.19, 10.94], "Si73": [8.33, 0.85, 11.11], "Si74": [0.28, 6.41, 10.38], "Si75": [0.06, 3.68, 2.53], "Si76": [5.88, 2.74, 10.65], "Si77": [4.47, 9.85, 2.3], "Si78": [10.8, 6.07, 4.03], "Si79": [5.82, 8.86, 7.63], "Si80": [11.47, 8.79, 0.22], "Si81": [9.37, 1.3, 7.03], "Si82": [6.67, 1.8, 6.49], "Si83": [3.46, 10.57, 8.91], "Si84": [10.33, 3.1, 11.4], "Si85": [8.88, 9.63, 10.06], "Si86": [6.84, 7.34, 10.1], "Si87": [11.11, 3.1, 8.43], "Si88": [3.4, 1.83, 0.23], "Si89": [8.82, 9.66, 7.13], "Si90": [2.02, 8.8, 7.04], "Si91": [7.33, 9.98, 1.93], "Si92": [2.36, 10.31, 0.25], "Si93": [4.12, 8.26, 4.99], "Si94": [10.93, 7.91, 6.2], "Si95": [4.49, 1.52, 2.82], "Si96": [7.23, 0.81, 3.68], "Si97": [7.3, 4.45, 5.26], "Si98": [9.41, 2.56, 4.17], "Si99": [9.04, 5.75, 11.09], "Si100": [2.69, 3.24, 3.97], "Si101": [2.24, 6.15, 8.3], "Si102": [2.64, 4.81, 10.9], "Si103": [4.38, 2.0, 8.19], "Si104": [9.36, 7.51, 1.93], "Si105": [5.25, 5.38, 0.51], "Si106": [9.77, 5.28, 6.65], "Si107": [2.07, 3.68, 6.87], "Zn108": [4.92, 5.55, 3.63]}}, "gap_in_hse06_ev": 7.51, "gap_in_r2scan_ev": 6.36, "levels": [{"charges": "0/−1", "above_valence_edge_in_hse06_ev": 3.26, "below_conduction_edge_in_hse06_ev": 4.25, "above_valence_edge_in_r2scan_ev": 2.14, "notes_on_hse06": ["Here the spin changes on the atoms beside the Zn, and hardly on the Zn itself."]}, {"charges": "−1/−2", "above_valence_edge_in_hse06_ev": 3.9, "below_conduction_edge_in_hse06_ev": 3.61, "above_valence_edge_in_r2scan_ev": 3.08, "notes_on_hse06": ["Here the spin changes on the atoms beside the Zn, and hardly on the Zn itself."]}], "vertical_levels": [{"from_charge": "0", "to_charge": "−1", "above_valence_edge_in_hse06_ev": 8.08, "below_conduction_edge_in_hse06_ev": -0.57, "notes_on_hse06": ["Here it lies within the conduction band."]}, {"from_charge": "−1", "to_charge": "0", "above_valence_edge_in_hse06_ev": 1.06, "below_conduction_edge_in_hse06_ev": 6.45}, {"from_charge": "−1", "to_charge": "−2", "above_valence_edge_in_hse06_ev": 5.92, "below_conduction_edge_in_hse06_ev": 1.59}, {"from_charge": "−2", "to_charge": "−1", "above_valence_edge_in_hse06_ev": 2.64, "below_conduction_edge_in_hse06_ev": 4.87}], "states_in_hse06": [{"charge": "0", "unpaired_electrons": 0, "carriers": "on or beside the defect", "lowest_of_the_charges_tried_at_fermi_levels": "below 3.26 eV", "formation_energy_in_r2scan_ev": 8.34, "bonds_of_the_added_Zn": "O at 1.79, O at 1.81, O at 2.26 Å", "new_bonds_between_anions": ["O23–O59 at 1.45 Å"], "other_minima": [{"uncorrected_energy_over_this_in_hse06_ev": 1.19, "unpaired_electrons": 2}], "unpaired_electrons_tried_in_either_method": [0, 2], "starts": {"HSE06": 3, "r²SCAN": 24}, "largest_force_ev_per_angstrom": 0.03, "relaxed_positions_of_atoms_that_moved_over_0.15_angstrom": {"O1": [3.23, 1.76, 1.87], "O2": [4.99, 1.8, 11.59], "O3": [5.74, 9.55, 1.68], "O5": [0.64, 3.42, 8.04], "O7": [6.18, 3.55, 6.15], "O8": [9.0, 4.25, 11.6], "O9": [10.76, 3.12, 10.0], "O10": [3.22, 9.2, 1.28], "O11": [7.78, 4.14, 4.18], "O12": [1.34, 5.22, 11.34], "O13": [7.76, 1.87, 7.46], "O14": [8.91, 6.64, 0.77], "O16": [5.88, 6.87, 10.96], "O17": [3.2, 5.19, 9.48], "O18": [7.32, 1.94, 10.58], "O19": [3.89, 5.14, 0.38], "O20": [7.99, 5.53, 6.43], "O21": [9.28, 11.36, 6.53], "O22": [2.74, 0.21, -0.06], "O23": [4.68, 6.22, 5.36], "O24": [1.05, 2.89, 3.07], "O25": [9.58, 1.65, 11.8], "O26": [3.87, -0.62, 3.06], "O27": [9.88, 4.31, 7.78], "O28": [1.49, 3.23, 5.54], "O29": [9.32, 2.39, 5.43], "O30": [3.07, 2.74, 7.62], "O31": [10.37, 1.77, 7.79], "O32": [2.93, 7.49, 8.04], "O33": [8.13, 6.17, 9.92], "O35": [10.28, 9.3, 10.91], "O37": [10.62, 5.95, 10.56], "O39": [5.46, 1.42, 3.1], "O40": [0.62, 8.49, 6.94], "O41": [3.01, 9.68, 10.23], "O42": [8.71, 11.24, 10.18], "O43": [2.66, 10.0, 7.6], "O44": [5.97, 5.47, 1.79], "O45": [10.25, 5.07, 5.2], "O46": [3.62, 0.52, 8.94], "O47": [9.89, 9.0, 5.93], "O48": [8.07, 1.79, 3.11], "O49": [3.31, 4.16, 3.78], "O50": [10.82, 8.3, 1.68], "O51": [6.08, 4.22, 11.07], "O52": [2.85, 8.19, 5.57], "O53": [0.88, 6.3, 9.02], "O54": [0.66, 7.71, 11.25], "O55": [0.88, 9.93, 0.38], "O56": [5.11, 9.81, 8.49], "O57": [7.43, 9.62, 7.09], "O59": [5.88, 5.8, 4.67], "O61": [7.75, 8.76, 10.28], "O62": [6.84, 1.06, 5.24], "O64": [10.11, 3.26, 3.12], "O65": [5.14, 1.3, 7.03], "O66": [3.04, 1.57, 4.34], "O67": [5.18, 2.7, 9.18], "O68": [4.46, 8.24, 3.55], "O69": [5.36, 8.61, 6.11], "O70": [9.6, 9.5, 8.46], "O71": [6.39, 7.56, 8.41], "O72": [2.76, 3.05, 11.07], "Si74": [0.43, 6.29, 10.56], "Si75": [-0.21, 3.68, 2.51], "Si77": [4.32, 9.43, 2.44], "Si79": [6.06, 8.89, 7.54], "Si81": [9.18, 1.49, 6.76], "Si82": [6.47, 1.98, 6.49], "Si83": [3.62, 10.33, 8.87], "Si84": [10.17, 3.12, 11.5], "Si85": [9.06, 9.68, 9.96], "Si86": [7.01, 7.35, 9.9], "Si87": [10.85, 3.18, 8.42], "Si88": [3.41, 1.62, 0.29], "Si89": [9.02, 9.85, 6.99], "Si90": [2.23, 8.56, 7.02], "Si92": [2.47, 10.04, 0.1], "Si93": [4.36, 7.86, 5.11], "Si95": [3.91, 0.99, 3.12], "Si96": [6.87, 0.88, 3.66], "Si97": [6.98, 4.76, 5.43], "Si98": [8.84, 2.91, 3.98], "Si100": [2.28, 3.01, 4.14], "Si101": [2.35, 6.04, 8.4], "Si102": [2.8, 4.66, 10.97], "Si103": [4.21, 1.83, 8.23], "Si105": [5.51, 5.37, 0.27], "Si106": [9.6, 5.41, 6.65], "Si107": [1.87, 3.62, 7.03], "Zn108": [4.72, 4.88, 2.97]}}, {"charge": "−1", "unpaired_electrons": 1, "carriers": "on or beside the defect", "lowest_of_the_charges_tried_at_fermi_levels": "above 3.26 eV and below 3.90 eV", "formation_energy_in_r2scan_ev": 10.49, "correction_included_in_hse06_ev": 0.4, "bonds_of_the_added_Zn": "O at 1.86, O at 1.89, O at 1.98, O at 2.14 Å", "atoms_with_most_spin": [{"atom": "O23", "spin": 0.69, "from_the_added_atom_angstrom": 2.1, "bonds": "Si at 1.63, Zn at 2.14 Å"}, {"atom": "O59", "spin": 0.26, "from_the_added_atom_angstrom": 2.0, "bonds": "Si at 1.59, Zn at 1.98 Å"}], "other_minima": [{"uncorrected_energy_over_this_in_hse06_ev": 0.31, "unpaired_electrons": 1}], "unpaired_electrons_tried_in_either_method": [1], "starts": {"HSE06": 3, "r²SCAN": 10}, "largest_force_ev_per_angstrom": 0.033, "relaxed_positions_of_atoms_that_moved_over_0.15_angstrom": {"O1": [3.33, 1.99, 1.84], "O2": [4.93, 1.71, 11.52], "O3": [5.71, 9.62, 1.58], "O5": [0.91, 3.2, 8.16], "O6": [8.16, 8.73, 2.13], "O7": [6.27, 3.51, 6.24], "O9": [10.88, 3.05, 10.0], "O10": [3.15, 9.34, 1.28], "O11": [7.93, 3.94, 4.33], "O12": [1.29, 5.26, 11.25], "O13": [7.99, 1.9, 7.42], "O14": [8.92, 6.6, 0.77], "O16": [5.84, 6.85, 11.05], "O19": [3.81, 5.25, 0.37], "O20": [8.17, 5.34, 6.54], "O21": [9.32, 11.24, 6.6], "O22": [2.55, 0.37, 0.02], "O23": [4.03, 6.43, 5.15], "O24": [1.06, 2.88, 3.11], "O25": [9.63, 1.63, 11.77], "O26": [3.92, -0.41, 2.91], "O28": [1.54, 3.21, 5.58], "O29": [9.63, 2.18, 5.37], "O31": [10.58, 1.64, 7.79], "O32": [2.82, 7.62, 7.86], "O33": [8.06, 6.17, 9.94], "O34": [2.14, 5.23, 7.05], "O35": [10.22, 9.33, 10.94], "O37": [10.57, 6.0, 10.47], "O39": [5.58, 1.54, 3.1], "O41": [2.91, 9.86, 10.27], "O42": [8.64, 11.24, 10.17], "O44": [5.81, 5.64, 1.96], "O48": [8.22, 1.64, 3.15], "O49": [3.28, 4.22, 3.72], "O50": [10.74, 8.33, 1.71], "O51": [6.03, 4.2, 11.36], "O53": [0.86, 6.48, 9.0], "O54": [0.59, 7.74, 11.31], "O59": [6.15, 5.81, 4.85], "O61": [7.68, 8.75, 10.38], "O62": [6.9, 1.03, 5.27], "O64": [10.14, 3.25, 3.05], "O66": [3.13, 1.65, 4.32], "O67": [5.26, 2.85, 9.26], "O68": [4.43, 8.5, 3.56], "O69": [5.23, 8.57, 6.18], "O70": [9.46, 9.39, 8.5], "O71": [6.28, 7.61, 8.51], "Si74": [0.39, 6.36, 10.52], "Si75": [-0.16, 3.69, 2.5], "Si77": [4.3, 9.59, 2.38], "Si81": [9.38, 1.39, 6.75], "Si82": [6.63, 1.97, 6.55], "Si86": [6.93, 7.35, 9.97], "Si89": [8.9, 9.76, 7.03], "Si91": [7.21, 10.01, 2.03], "Si92": [2.36, 10.18, 0.14], "Si93": [4.15, 8.06, 5.09], "Si95": [4.0, 1.18, 3.06], "Si96": [6.92, 0.87, 3.68], "Si97": [7.09, 4.71, 5.5], "Si98": [8.99, 2.77, 4.01], "Si100": [2.31, 3.08, 4.15], "Si102": [2.78, 4.77, 10.91], "Si105": [5.43, 5.41, 0.46], "Si107": [2.0, 3.62, 7.04], "Zn108": [4.79, 5.29, 3.5]}}, {"charge": "−2", "unpaired_electrons": 0, "lowest_of_the_charges_tried_at_fermi_levels": "above 3.90 eV", "formation_energy_in_r2scan_ev": 13.57, "correction_included_in_hse06_ev": 1.68, "bonds_of_the_added_Zn": "O at 1.93, O at 1.93, O at 1.94, O at 1.96 Å", "unpaired_electrons_tried_in_either_method": [0], "starts": {"HSE06": 2, "r²SCAN": 8}, "largest_force_ev_per_angstrom": 0.036, "relaxed_positions_of_atoms_that_moved_over_0.15_angstrom": {"O5": [0.97, 2.97, 8.04], "O11": [8.21, 3.86, 4.29], "O16": [5.82, 6.81, 11.07], "O19": [3.77, 5.28, 0.29], "O20": [8.28, 5.12, 6.6], "O23": [3.66, 6.86, 4.47], "O24": [1.42, 3.1, 2.92], "O27": [10.4, 4.21, 7.78], "O28": [1.63, 3.01, 5.48], "O32": [2.67, 7.58, 7.75], "O34": [2.02, 5.13, 6.96], "O39": [5.88, 1.77, 3.15], "O43": [2.3, 10.17, 7.92], "O44": [5.77, 5.57, 1.96], "O48": [8.52, 1.5, 3.27], "O49": [3.69, 4.07, 4.03], "O51": [5.96, 4.16, 11.32], "O52": [2.61, 9.04, 5.57], "O54": [0.65, 7.84, 11.07], "O59": [6.38, 5.76, 4.86], "O64": [10.58, 2.96, 3.38], "O66": [3.26, 1.54, 4.05], "Si93": [3.97, 8.28, 5.0], "Si95": [4.32, 1.47, 2.85], "Si97": [7.25, 4.61, 5.41], "Si98": [9.24, 2.65, 4.16], "Si100": [2.55, 3.04, 4.12], "Si107": [2.02, 3.52, 6.94]}}], "notes_on_the_results": {"warnings": ["HSE06 often shares a hole between two O in silica, as at five of our six sites of Al there, where spin resonance finds it on one."]}}